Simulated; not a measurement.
{"formula": "P2TeS6", "space_group": "R3", "property": "point defect", "of": {"defect": "Br on S's site", "site": ["S", "9b", 0, 0.6828, 0.1427]}, "method": {"name": "r²SCAN+rVV10 supercell at one k-point, searched from several starting structures in PBEsol, corrected for its size, and set against HSE06's band edges", "program": "VASP 6.6.1, with our DFT code for the band edges and the permittivity, and pydefect 0.10.1 for the correction"}, "notes": ["Charges from +3 to −3 were calculated, in a supercell of 54 atoms whose images lie 11.4 Å apart. There, at one mean-value k-point, away from Γ, VASP relaxed 23 defect structures with PBEsol, and then, with r²SCAN+rVV10, the best at each charge that the defect held. A relaxation stops, often at its first step in the second functional, once it is predicted to gain under 4 meV more in the first or 8 meV in the second, and that gain is counted. One that runs out of steps may have up to 50 meV left. The size correction (after Kumagai and Oba) uses a static permittivity of 6 to 32 by axis. Of two sites it is on the one that is lowest at a charge of +1, by 0.00 eV in PBEsol. Its other charges were started only there, and on another site its levels may differ.", "Only the nearest neighbours are listed, so longer bonds may be left out.", "The remaining notes are on the crystal's structure and ground state.", "The gap in r²SCAN+rVV10 is typically 20 to 30% too narrow, by our tests.", "With spin–orbit coupling a gap in r²SCAN+rVV10 is usually too narrow, so it needn't be nearer the real one than the gap without."], "caution": "Some of these results are doubtful; see the notes after them.", "values": {"stable_charges": null, "transition_levels": null, "formation_energy_with_fermi_level_at_valence_band_top_eV": null, "formation_energy_with_fermi_level_in_mid_gap_eV": null}, "structure": {"cell": {"a": 6.141, "c": 19.541}, "sites": [["P", "3a", 0, 0, 0], ["P", "3a", 0, 0, 0.1136], ["Te", "3a", 0, 0, 0.3896], ["S", "9b", 0, 0.6828, 0.1427], ["S", "9b", -0.0084, 0.3126, 0.9712]], "relaxed_in": "r²SCAN+rVV10", "starting_structure": "a guess, made by putting other elements into another crystal's structure, and relaxing or resizing it with learned potentials"}, "ground_state": {"method": "r²SCAN+rVV10", "program": "our DFT code", "energy_above_hull_meV_per_atom": 0, "magnetic_order": "none"}, "notes_on_the_results": {"notes": ["The band edges are HSE06's, by our DFT code, 2.0 eV apart. Aligned by the mean electrostatic potential, HSE06's valence-band top lies 0.21 eV below r²SCAN+rVV10's, and its conduction-band bottom 0.17 eV above r²SCAN+rVV10's, whose gap is 1.62 eV with the supercell's settings. These values leave out spin–orbit coupling, which narrows the ground state's gap by 0.17 eV. Unless it is said below, a deep level stays put while those edges move, so its depth changes by that edge's shift.", "The defect's levels aren't settled, since at a charge of −3 the whole cell rearranged. Started from the same rearrangement, the perfect supercell gains nothing that matters in PBEsol, so the rearrangement is the defect's own, and reaches too far for this cell.", "The study goes on without counting those runs of the defect, so none of the numbers below is settled. As the Fermi level rises through the gap, the defect's charge goes from +1 to −1, then −2, then −3. (+1/−1) lies 1.17 eV above the valence-band top and 0.83 eV below the conduction-band bottom. It takes more than one electron at once, but there the charge 0 lies 0.02 eV higher, so near that a negative U isn't shown. (−1/−2) lies 1.52 eV above the valence-band top and 0.48 eV below the conduction-band bottom. (−2/−3) lies 1.68 eV above the valence-band top and 0.31 eV below the conduction-band bottom. A missing state could only deepen the donor level.", "At a charge of +1, it has 1 P at 2.27 Å, where S had 1 P at 2.03 Å. At a charge of −1, it has 1 Te at 2.61 Å and 1 P at 3.01 Å, where S had 1 P at 2.03 Å and 1 Te at 2.69 Å, and lies 0.8 Å off the site. At a charge of −2, with one unpaired electron and 50% of the atoms' spin on one Te, it has 1 Te at 2.60 Å and 1 P at 3.09 Å, where S had 1 P at 2.03 Å and 1 Te at 2.69 Å, and lies 0.9 Å off the site. At a charge of −3, it has 1 Te at 2.62 Å, 1 S at 3.04 Å and 1 P at 3.14 Å, where S had 1 P at 2.03 Å and 1 Te at 2.69 Å, and lies 1.2 Å off the site, and 2 S atoms have moved 0.8 to 1.0 Å off their sites.", "Formation energy, not settled: 1.41 eV with the Fermi level in mid-gap (0.41 eV at the valence-band top and −0.04 eV at the conduction-band bottom), under the conditions of growth that favour the defect most, with chemical potentials, counted from the elements at 0 K, of −1.08 eV for Br and −0.06 eV for S, in equilibrium with Br₂ gas at 1000 K and 1 bar, elemental Te and solid P₄S₁₀ from the Materials Project. Where the energy is below zero, the defect would form until it had moved the Fermi level.", "At a charge of −1 the defect can capture a hole from the valence-band top, which frees 1.15 eV. Its luminescence isn't settled, since its levels aren't, so these numbers are only for information. The atoms then move, by 12.2 amu^½ Å in mass-weighted distance, and give 0.89 eV to phonons, so the emission peaks at 0.27 eV. Of that relaxation, 0.09 eV is the correction for the cell's size, mostly for the ions' polarisation beyond it. The motion and its forces are only those within the cell. By the forces that set off that motion, the phonons' mean energy is 17 meV, and so the Huang–Rhys factor is 52. That makes the band 0.29 eV wide at half its height in the cold, and 0.51 eV at 300 K. The two states' parabolas cross 0.02 eV up, which is the classical barrier to capture without light. Any error in HSE06's gap passes into these energies. This capture is at the level (0/−1), 1.15 eV above the valence-band top and 0.84 eV below the conduction-band bottom. That isn't among the levels above, since the state at a charge of 0 misses being stable by 0.02 eV where it comes nearest. In that state, with one unpaired electron and 78% of the atoms' spin on one Te and one S, it has 1 P at 2.22 Å, where S had 1 P at 2.03 Å, and lies 0.5 Å off the site.", "At a charge of −3 at least one starting structure didn't settle, or rearranged the whole cell, and is left out.", "These further numbers aren't settled. Another state at a charge of −3 isn't counted, since the whole cell rearranged. If it is counted, then by r²SCAN+rVV10's own states, at +1, 0, −1, −2 and −3, (−1/−3) lies 0.60 eV below the conduction-band bottom."], "on_the_method": {"known_error": "Twenty donors' levels were 0.15 eV from measured ones on average, but the seven deeper than 0.1 eV were 0.4 off and the worst 1.4; formation energies were 0.5 eV off for Schottky and Frenkel pairs, nearly all in halides, and a like calculation of neutral oxygen vacancies was 0.8 eV off."}}, "run_times": {"this_property": ["Our DFT code, r²SCAN single point, 2 runs (9 atoms): 8 s (4×4×4 k-mesh) and 14 s (200 k-points) on 4 vCPUs (AMD EPYC).", "Our DFT code, r²SCAN single point with band energies, 3 runs (9 atoms, 4×4×4 k-mesh): from 30 s (bands at 30 k-points) to 37 s (bands at 49 k-points) on 4 vCPUs (Intel Xeon), summing to 1.7 min.", "Our DFT code, HSE06 single point with band energies (9 atoms, 4×4×4 k-mesh, bands at 3 k-points): 92 s on 16 vCPUs (AMD EPYC).", "Our DFT code, r²SCAN single point with band energies (9 atoms, 98 k-points, bands at 4 k-points): 6 s on 4 vCPUs (AMD EPYC).", "Our DFT code, r²SCAN DFPT Γ-point phonons, permittivity and Born charges with their ground state (9 atoms, 81 k-points, further k-points of its own for the field's response): 22 s on 16 vCPUs (AMD EPYC).", "pydefect, finite-size charge corrections, 26 runs: 2 to 3 s each on 4 vCPUs (AMD EPYC), summing to 63 s.", "Its runs, timed or not, include those on the perfect crystal, and any on an element, but not those behind its hull of competing phases."]}}